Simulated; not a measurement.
{"formula": "NaGa2UBr8", "space_group": "P2/m", "property": "effective masses", "method": {"name": "r²SCAN+rVV10 without spin–orbit coupling or phonons, as the bare bands' conductivity masses, averaged over each edge's carriers at 300 K", "program": "The DFT code and BoltzTraP2 26.3.1", "known_error": "Our tests don't cover masses that fail their checks, or that are from a gap under 0.1 eV."}, "notes": ["Carrier masses, by BoltzTraP2 on the DFT code's bands in r²SCAN+rVV10 without spin–orbit coupling, whose gap is 0.06 eV. They are averaged over the carriers in all of a band edge's valleys at 300 K, with one relaxation time. The figures in these notes are only a guide, and aren't given as values.", "In reality an actinide's 5f bands are much changed by spin–orbit coupling and by correlation, which are left out, so the figures for any edge that is made of them are only a rough guide.", "The remaining notes are on the crystal's structure and ground state.", "A partly filled 5f shell has several states in r²SCAN, and a calculation can end in one that is up to 0.1 eV per atom above the lowest, with another gap and another ranking of the magnetic orders.", "The ground state's moments on uranium are the spins alone, without the orbital moments that spin–orbit coupling brings. The real moments on uranium, and their order, may be quite different, or they may vanish.", "r²SCAN puts the filled 5f levels of uranium too high and the empty ones too low, so the real gap may be much wider than r²SCAN's, as it was by 1.5 to 2 eV in our tests of three dioxides.", "The ground state's two gaps alone don't show whether spin–orbit coupling has inverted the bands.", "r²SCAN+rVV10 can choose the wrong magnetic order, or give one to a crystal that really has none."], "caution": "Some of these results are doubtful; see the notes after them.", "values": {"electron_mass_mₑ": null, "hole_mass_mₑ": null}, "structure": {"cell": {"a": 6.583, "b": 8.416, "c": 7.017, "beta": 90.7}, "sites": [["Na", "1a", 0, 0, 0], ["Ga", "2l", 0.5, 0.2292, 0.5], ["U", "1b", 0, 0.5, 0], ["Br", "2m", 0.261, 0, 0.3453], ["Br", "2n", 0.2212, 0.5, 0.3245], ["Br", "4o", 0.2464, 0.268, 0.8534]], "relaxed_in": "r²SCAN+rVV10", "starting_structure": "a calculated one from the Alexandria database"}, "ground_state": {"method": "r²SCAN+rVV10", "program": "dft", "energy_above_hull_meV_per_atom": 173, "magnetic_order": "antiferromagnetic"}, "notes_on_the_results": {"notes": ["Electrons: 2.21 mₑ at 5° from [10−1], 4.52 along b and 9.19 along [101], with a harmonic mean of 3.83. Their density-of-states mass, with all bands and valleys, is 4.83 mₑ. At the edge's own wavevector, the next band of its spin lies 0.28 eV higher. Among the states within 0.1 eV of the edge, that vertical distance falls to about 0.17 eV.", "Holes: 0.92 mₑ along b, 0.96 at 9° from [101] and 1.15 at 5° from [10−1], with a harmonic mean of 1.00. Their density-of-states mass, with all bands and valleys, is 0.82 mₑ. At the edge's own wavevector, the next band of its spin lies 0.41 eV lower. Among the states within 0.1 eV of the edge, that vertical distance falls to about 0.24 eV.", "The magnetic cell is twice as large as the crystal's primitive cell. That folds the bands, so the next band can be the same one, brought from another wavevector.", "With a gap under 0.1 eV the masses are unsure, since a slight error in the levels could close it, or change a light mass greatly.", "The remaining notes are on the crystal's structure and ground state.", "The crystal's strongest bonds, judged by their lengths, formed layers before its relaxation, and now form a three-dimensional network."]}, "run_times": {"this_property": ["r²SCAN+rVV10 single point with band energies, 6 runs (24 atoms, 120 k-points, spin-polarised): from 80 s (bands at 1 k-point) to 4.3 min (bands at 320 k-points) on 16 vCPUs (Intel Xeon), summing to 17 min.", "BoltzTraP2, band interpolation and Boltzmann transport (24 atoms, 12 bands, 359 irreducible k-points): 3 s on 4 vCPUs (AMD EPYC).", "Together these used 4.5 vCPU-hours."]}}